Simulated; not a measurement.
{"material": "HfO2 with La on 3.12% of the cation sites and P on 3.12% of the cation sites, stress-free", "series": ["HfO2 with 1 La on cation sites and 1 X on cation sites, in a cell of 32 formula units, stress-free: the element X changes", "Fluorite oxides with 1 La on cation sites and 1 P on cation sites, in a cell of 32 formula units, stress-free: the host changes", "HfO2 with 1 X on cation sites and 1 P on cation sites, in a cell of 32 formula units, stress-free: the element X changes", "HfO2 with n La on cation sites and n P on cation sites, in a cell of 32 formula units, stress-free: the number n changes"], "method": "Plane-wave PAW DFT in our DFT code, with static nuclei, in a neutral periodic cell of 32 formula units, Hf30LaPO64. Structures were searched with the learned potential PET-MAD, which also proposed the steps, and relaxed on r²SCAN+rVV10's forces at the k-point (¼, ¼, ¼). Values in r²SCAN, PBEsol and LDA are each relaxed again in that functional, on its own lattice, and HSE06's are single points on the r²SCAN+rVV10 structures. Energies, gaps and charges are taken on four k-points that include Γ, after a search for lower electronic states, which also tries spin in the main method, and in the others if the gap is narrow. A gap is between the last filled and the first empty level there, a defect's included. The smooth cutoff is centred at 570 eV, or 510 eV in HSE06. The cell's edges are free and its angles held. The polar phase's long axis is a, its polar and spacer layers alternate along b, and its polar axis is c. Space groups are those of the pure oxides. The starting state was tested for a plateau by relaxing its atoms further, towards 0.001 eV/Å, and then its cell if they moved, and any fall of over 0.5 meV per formula unit was kept. The reversed states and any minimum on a route weren't tested so. The cations are in one fixed quasi-random arrangement. Coordinations are Hoppe's effective ones, with their weighted bond lengths. The dopants' and vacancies' sites aren't searched again in the reversed state, so it can differ in energy. Uniform reversal is a climbing elastic band on which the rows of anions along c are held in step, as is the ions' net shift along a and b. The atoms are otherwise free. A barrier is its top over the starting state. That top wasn't tested for a second unstable direction, so a lower way may lie beside it. The polarisation is half the charge that a reversal moves along c, by Berry phases. Those phases, and the images' and the reversed state's energies, are at (¼, ¼, ¼). The steepest slope is the field along c at which the band's own path would run downhill throughout. Nothing is relaxed in a field, so it only estimates the intrinsic coercive field. Real films switch by nuclei and moving walls, at lower fields. The free path holds no atoms, and its barrier depends on the cell's size. It was searched with PET-MAD, on which its way between the saddles rests. The other methods have only the saddle that is highest in the main one.", "known_errors": ["The checks against measurements give mean differences, for r²SCAN+rVV10 unless another method is named. Our marks were set beforehand. A value's is in brackets, and changes between compositions or stresses have to be within 50% of their size, with 80% going the right way.", "The polarisation by the tetragonal route, against spontaneous ones inferred from Y-doped HfO2 films: 12% off on 3 values (mark 20%). This met our marks.", "That polarisation, against √3 times the remanent one of (111) HfO2 films with Ce, Y or Zr: 2.1 times as large on 5 values (mark 20%); the changes are 46% off; 2 of 2 go the right way. This missed our marks. A remanent value counts only the part of a film that is polar and switches.", "The steepest slope of a uniform reversal's energy against its polarisation, on the route where it's least, against the coercive fields along c of (111) HfO2 films with Ce, Y or Zr: 7.7 times as large on 5 values (mark 50%). This missed our marks. Films switch by nuclei and moving walls.", "Barriers have no measured values. Other dopants weren't checked, nor the effects of vacancies or strain.", "VASP's r²SCAN+rVV10 differs by 4% on 22 barriers (of 74 meV per formula unit on average).", "In undoped crystals, on 24 barriers (of 106 meV per formula unit on average), the differences from the RPA are 5% for r²SCAN+rVV10, 7% for r²SCAN, 5% for PBEsol, 9% for LDA and 12% for HSE06.", "The free path is searched twice, the second time harder, and the lower sound one is kept. ", "Our DFT code warns that the Berry phases' mesh is coarse, but 2×2×4 k-points changed 15 polarisations by 0.3% at most.", "Another quasi-random arrangement of the dopants changed 48 uniform barriers by 11% on average, and 37 meV per formula unit at most."], "starting_state": {"r²SCAN+rVV10": {"a_b_c_A": [5.252, 5.034, 5.082], "volume_per_cation_site_A3": 33.59, "by_element": {"La": {"coordination": 6.8, "bond_A": 2.376, "bader_charge_e": 2.15}, "Hf": {"coordination": 6.6, "bond_A": 2.126, "bader_charge_e": 2.73}, "P": {"coordination": 4.0, "bond_A": 1.569, "bader_charge_e": 3.83}, "O": {"coordination": 3.2, "bond_A": 2.091, "bader_charge_e": -1.37}}, "mean_anion_shifts_from_fluorite_A": {"tetragonal_along_a": 0.355, "polar_along_c": 0.256, "antipolar_along_c": 0.298}}, "gap_eV": {"r²SCAN+rVV10": 4.66, "HSE06": 5.82}}, "uniform_reversal": {"by the tetragonal structure": {"motion": "The threefold oxygens go back through their fluorite sites, and the same layers end polar.", "barrier_meV_per_formula_unit": {"r²SCAN+rVV10": 37.9, "HSE06": 34.1}, "polarisation_uC_per_cm2": {"r²SCAN+rVV10": 46.5, "r²SCAN": 44.4, "PBEsol": 46.8, "LDA": 49.4}, "reversed_state's_energy_meV_per_formula_unit": {"r²SCAN+rVV10": -12.4, "r²SCAN": -13.1, "PBEsol": -11.6, "LDA": -11.4}, "no_field": "In r²SCAN+rVV10, r²SCAN, PBEsol and LDA the band takes another way, or is too irregular for one.", "r²SCAN+rVV10": {"tetragonal_minimum": "a distorted one, in which only 63% of the Hf and Zr that could have eight bonds keep them", "anions'_mean_travel_against_the_cations_A": 0.51, "effective_charge_of_an_anion_over_that_travel_e": -1.91, "images": {"charge_switched_uC_per_cm2": [0.0, 4.9, 5.2, 10.3, 22.3, 35.6, 48.3, 55.0, 62.2, 68.9, 74.1, 80.0, 84.7, 88.7, 89.8, 90.6, 93.0], "energy_meV_per_formula_unit": [0.0, 21.0, 30.7, 37.9, 27.0, 1.6, -12.6, -8.9, 0.8, 8.2, 12.4, 15.9, 17.5, 11.5, 13.1, -5.0, -12.4], "largest_force_left_eV_per_A": 0.24}}, "top": {"r²SCAN+rVV10": {"a_b_c_A": [5.287, 5.046, 5.062], "volume_per_cation_site_A3": 33.76, "by_element": {"La": {"coordination": 7.2, "bond_A": 2.382, "bader_charge_e": 2.15}, "Hf": {"coordination": 6.3, "bond_A": 2.117, "bader_charge_e": 2.73}, "P": {"coordination": 3.9, "bond_A": 1.609, "bader_charge_e": 3.75}, "O": {"coordination": 3.1, "bond_A": 2.087, "bader_charge_e": -1.37}}, "mean_anion_shifts_from_fluorite_A": {"tetragonal_along_a": 0.367, "polar_along_c": 0.198, "antipolar_along_c": 0.201}}, "gap_eV": {"r²SCAN+rVV10": 4.8, "HSE06": 5.97}}}, "with the layers changing roles": {"motion": "The spacer layers turn polar as the polar ones turn into spacers. Halfway is the Pbcn structure, or the tetragonal one where the antipolar shift vanishes.", "barrier_meV_per_formula_unit": {"r²SCAN+rVV10": 93.9, "r²SCAN": 59.8, "PBEsol": 84.3, "HSE06": 42.7}, "HSE06_along_the_band": {"about": "The r²SCAN+rVV10 top is image 6, where the start is 0. HSE06 was run on each inner image whose r²SCAN+rVV10 energy over the start is positive and exceeds 80% of HSE06's at that top, and its highest counts as its top. Its own path wasn't relaxed.", "energy_by_image_meV_per_formula_unit": {"2": 30.2, "3": 42.3, "4": 36.4, "5": 27.8, "6": 40.8, "7": 40.3, "8": 38.2, "9": 19.9, "10": 35.7, "11": 42.7}}, "another_way": "In r²SCAN+rVV10 this band keeps an antipolar shift halfway, as the Pbcn structure does. A second band to the same state, begun by the tetragonal structure, has a barrier of 65.1 meV per formula unit. So this route's other values aren't for the lowest way to that state.", "polarisation_uC_per_cm2": {"r²SCAN+rVV10": 46.5, "r²SCAN": 44.6, "PBEsol": 46.8, "LDA": 49.3}, "steepest_slope_as_a_field_there_and_back_MV_per_cm": {"PBEsol": [15.4, 14.3]}, "reversed_state's_energy_meV_per_formula_unit": {"r²SCAN+rVV10": 8.5, "r²SCAN": 8.1, "PBEsol": 6.9, "LDA": 6.9}, "no_field": "In r²SCAN+rVV10, r²SCAN and LDA the band takes another way, or is too irregular for one.", "antipolar_shift_near_halfway_A": {"r²SCAN+rVV10": 0.37, "r²SCAN": 0.38, "PBEsol": 0.37, "LDA": -0.01}, "r²SCAN+rVV10": {"anions'_mean_travel_against_the_cations_A": 0.509, "effective_charge_of_an_anion_over_that_travel_e": -1.91, "images": {"charge_switched_uC_per_cm2": [0.0, 9.2, 19.6, 30.5, 45.1, 48.7, 47.5, 45.5, 45.6, 54.0, 63.4, 73.4, 83.4, 92.9], "energy_meV_per_formula_unit": [0.0, 16.7, 51.3, 77.5, 86.4, 84.6, 93.9, 87.6, 90.8, 79.8, 83.4, 77.6, 56.7, 25.6, 8.5], "largest_force_left_eV_per_A": 0.06}}, "top": {"r²SCAN+rVV10": {"a_b_c_A": [5.651, 4.933, 5.189], "volume_per_cation_site_A3": 36.17, "by_element": {"La": {"coordination": 6.0, "bond_A": 2.343, "bader_charge_e": 2.17}, "Hf": {"coordination": 5.7, "bond_A": 2.078, "bader_charge_e": 2.73}, "P": {"coordination": 4.1, "bond_A": 1.652, "bader_charge_e": 3.62}, "O": {"coordination": 2.7, "bond_A": 2.052, "bader_charge_e": -1.37}}, "mean_anion_shifts_from_fluorite_A": {"tetragonal_along_a": 0.562, "polar_along_c": -0.006, "antipolar_along_c": 0.375}}, "gap_eV": {"r²SCAN+rVV10": 4.4, "HSE06": 5.52}}}, "across the cation planes": {"motion": "The threefold oxygens go on through a plane of cations, by the Pbcm structure. That moves charge the opposite way to the other two routes.", "barrier_meV_per_formula_unit": {"r²SCAN+rVV10": 171.4, "r²SCAN": 181.2, "PBEsol": 166.6, "LDA": 166.4, "HSE06": 194.2}, "polarisation_uC_per_cm2": {"r²SCAN+rVV10": 73.5, "r²SCAN": 75.0, "PBEsol": 73.3, "LDA": 72.8}, "reversed_state's_energy_meV_per_formula_unit": {"r²SCAN+rVV10": 7.8, "r²SCAN": 7.6, "PBEsol": 6.1, "LDA": 6.2}, "no_field": "In r²SCAN+rVV10, r²SCAN, PBEsol and LDA the band takes another way, or is too irregular for one.", "r²SCAN+rVV10": {"anions'_mean_travel_against_the_cations_A": 0.749, "effective_charge_of_an_anion_over_that_travel_e": -2.06, "images": {"charge_switched_uC_per_cm2": [0.0, -0.8, 2.6, 11.2, 19.8, 32.5, 46.5, 60.9, 75.9, 100.0, 121.3, 137.2, 147.0], "energy_meV_per_formula_unit": [0.0, 24.0, 42.8, 91.3, 65.4, 89.3, 128.3, 160.3, 171.3, 146.2, 76.6, 22.2, 7.8], "largest_force_left_eV_per_A": 0.05}}, "top": {"r²SCAN+rVV10": {"a_b_c_A": [5.286, 4.959, 5.043], "volume_per_cation_site_A3": 33.05, "by_element": {"La": {"coordination": 6.9, "bond_A": 2.39, "bader_charge_e": 2.13}, "Hf": {"coordination": 6.1, "bond_A": 2.114, "bader_charge_e": 2.71}, "P": {"coordination": 3.9, "bond_A": 1.557, "bader_charge_e": 3.82}, "O": {"coordination": 2.9, "bond_A": 2.074, "bader_charge_e": -1.36}}, "mean_anion_shifts_from_fluorite_A": {"tetragonal_along_a": 0.386, "polar_along_c": 0.633, "antipolar_along_c": 0.6}}, "gap_eV": {"r²SCAN+rVV10": 4.59, "HSE06": 5.64}}}}, "easiest_uniform_route": {"r²SCAN+rVV10": "by the tetragonal structure", "HSE06": "by the tetragonal structure", "note": "r²SCAN+rVV10 counts the second band with the layers changing roles. The other methods have only the first bands."}, "lowest_free_path_found": {"search": "PET-MAD relaxed 14 paths, towards 3 reversed states. The one that was kept, by its r²SCAN+rVV10 top, began as the route by the tetragonal structure, taken as a moving front. It has 4 high summits in PET-MAD, of which r²SCAN+rVV10 refined 1. No path began from the second, lower band with the layers changing roles, which might have led to a lower one.", "barrier_meV_per_formula_unit": {"r²SCAN+rVV10": 28.3, "r²SCAN": 29.1, "PBEsol": 22.1, "LDA": 19.6, "HSE06": 30.4}, "r²SCAN+rVV10": {"barrier_eV_per_cell": 0.91, "barrier_over_the_lowest_uniform_one": 0.75, "rows_of_oxygen_at_the_top": {"under a fifth of the way": 8, "on their way": 0, "over four fifths of the way": 0}}, "top": {"r²SCAN+rVV10": {"a_b_c_A": [5.266, 5.03, 5.065], "volume_per_cation_site_A3": 33.54, "by_element": {"La": {"coordination": 6.8, "bond_A": 2.36, "bader_charge_e": 2.15}, "Hf": {"coordination": 6.5, "bond_A": 2.124, "bader_charge_e": 2.73}, "P": {"coordination": 4.0, "bond_A": 1.635, "bader_charge_e": 3.61}, "O": {"coordination": 3.2, "bond_A": 2.096, "bader_charge_e": -1.37}}, "mean_anion_shifts_from_fluorite_A": {"tetragonal_along_a": 0.371, "polar_along_c": 0.248, "antipolar_along_c": 0.272}}, "gap_eV": {"r²SCAN+rVV10": 4.39, "HSE06": 5.51}}}, "changes": {"from": "HfO2, stress-free", "the barrier to uniform reversal by the tetragonal structure, in meV per formula unit": {"r²SCAN+rVV10": -47.7, "HSE06": -46.1, "methods_agree_on_the_sign": "yes"}, "the barrier to uniform reversal with the layers changing roles, in meV per formula unit": {"r²SCAN+rVV10": 1.1, "r²SCAN": -5.7, "PBEsol": -6.0, "HSE06": -9.3, "methods_agree_on_the_sign": "too close to tell among these, but there is no value in LDA"}, "the barrier to uniform reversal across the cation planes, in meV per formula unit": {"r²SCAN+rVV10": 3.7, "r²SCAN": -0.8, "PBEsol": -3.9, "LDA": 0.2, "HSE06": -5.9, "methods_agree_on_the_sign": "no"}, "the barrier on the lowest free path found, in meV per formula unit": {"r²SCAN+rVV10": -32.6, "r²SCAN": -36.3, "PBEsol": -37.9, "LDA": -40.1, "methods_agree_on_the_sign": "yes", "note": "The two paths lead to different reversed states, by different routes, which the methods can rank differently."}, "the polarisation that reverses by the tetragonal structure, in μC/cm²": {"r²SCAN+rVV10": -7.4, "r²SCAN": -7.8, "PBEsol": -7.6, "LDA": -7.5, "methods_agree_on_the_sign": "yes"}, "the polarisation that reverses across the cation planes, in μC/cm²": {"r²SCAN+rVV10": 5.3, "r²SCAN": 5.7, "PBEsol": 5.6, "LDA": 5.4, "methods_agree_on_the_sign": "yes"}}, "r²SCAN+rVV10_structure_at_the_top_by_the_tetragonal_structure": {"cell_A": [[10.573, 0.0, 0.0], [0.0, 10.093, 0.0], [0.0, 0.0, 10.125]], "fractional_positions": {"La": "0.0073 0.9998 0.0093", "Hf": "0.0148 0.0126 0.5084; 0.9856 0.2472 0.2596; 0.9873 0.2437 0.7541; 0.0147 0.4988 0.0124; 0.0105 0.5173 0.4998; 0.9765 0.7546 0.2648; 0.9875 0.7398 0.7513; 0.2411 0.0068 0.2570; 0.2377 0.0025 0.7534; 0.2601 0.2434 0.0031; 0.2650 0.2418 0.5073; 0.2296 0.5063 0.7551; 0.2756 0.7394 0.0031; 0.2592 0.7407 0.4917; 0.5087 0.0082 0.0022; 0.5102 0.0041 0.5003; 0.4911 0.2510 0.2591; 0.4838 0.2432 0.7571; 0.5205 0.5083 0.9962; 0.5188 0.5014 0.5042; 0.4960 0.7505 0.2441; 0.4819 0.7406 0.7429; 0.7354 0.0169 0.2505; 0.7343 0.0061 0.7550; 0.7612 0.2478 0.0026; 0.7633 0.2424 0.5079; 0.7371 0.5094 0.2542; 0.7388 0.5096 0.7517; 0.7665 0.7442 0.9964; 0.7559 0.7509 0.5041", "P": "0.2433 0.4984 0.2627", "O": "0.1465 0.1457 0.1437; 0.1109 0.1550 0.3895; 0.1393 0.1406 0.6320; 0.1231 0.1572 0.8773; 0.0654 0.3989 0.1776; 0.1835 0.4294 0.3967; 0.0719 0.4048 0.6666; 0.1802 0.4111 0.9315; 0.1865 0.5945 0.1484; 0.0990 0.6606 0.3832; 0.1389 0.6406 0.6237; 0.1094 0.6414 0.8832; 0.0959 0.8817 0.1864; 0.1784 0.9153 0.4322; 0.0679 0.9063 0.6760; 0.1874 0.8931 0.9127; 0.3904 0.1324 0.1320; 0.3617 0.1110 0.3827; 0.3871 0.1127 0.6288; 0.3602 0.1092 0.8817; 0.3154 0.3835 0.1932; 0.4253 0.3440 0.4336; 0.3180 0.3469 0.6789; 0.4248 0.3475 0.9297; 0.4216 0.6415 0.1005; 0.3386 0.5984 0.3388; 0.3859 0.6113 0.6062; 0.3626 0.6097 0.8638; 0.3368 0.8654 0.1579; 0.4200 0.8424 0.4131; 0.3209 0.8461 0.6619; 0.4289 0.8488 0.9095; 0.6354 0.1518 0.1329; 0.6082 0.1416 0.3818; 0.6365 0.1408 0.6316; 0.6046 0.1430 0.8826; 0.5681 0.4116 0.1708; 0.6740 0.3974 0.4147; 0.5706 0.4042 0.6730; 0.6759 0.4041 0.9147; 0.6553 0.6437 0.1286; 0.6000 0.6373 0.3747; 0.6376 0.6382 0.6232; 0.6137 0.6464 0.8713; 0.5790 0.9105 0.1657; 0.6669 0.9006 0.4094; 0.5715 0.9002 0.6623; 0.6724 0.9081 0.9204; 0.8752 0.1298 0.1424; 0.8588 0.1126 0.3875; 0.8889 0.1128 0.6328; 0.8504 0.1221 0.8739; 0.8235 0.3688 0.1542; 0.9238 0.3578 0.4173; 0.8229 0.3519 0.6660; 0.9300 0.3488 0.9166; 0.9055 0.6250 0.1320; 0.8523 0.6163 0.3853; 0.8877 0.6116 0.6314; 0.8601 0.5998 0.8850; 0.8309 0.8668 0.1567; 0.9157 0.8607 0.4215; 0.8181 0.8513 0.6630; 0.9085 0.8407 0.8966"}}, "notes_on_the_results": {"doubts": ["In LDA the band with the layers changing roles settled on another way than in r²SCAN+rVV10, so its top (51.8 meV per formula unit) isn't counted as this route's barrier."]}, "run_times": ["tighter r²SCAN+rVV10 relaxations of the phases in our DFT code, 14 runs (96 atoms): 71 to 129 s each on 8 vCPUs (AMD EPYC 9755).", "one route's r²SCAN+rVV10 relaxations and elastic bands in our DFT code, with starts and steps from PET-MAD, 5 runs (96 atoms): 1,326 to 4,612 s each on 8 vCPUs (AMD EPYC 9755).", "a search for paths with PET-MAD, and its r²SCAN+rVV10 saddles in our DFT code, 2 runs (96 atoms): 1,888 to 2,651 s each on 16 vCPUs (AMD EPYC 9755, Intel Xeon 6975P-C).", "r²SCAN+rVV10 single points in our DFT code, with a search for lower electronic states and Bader charges (96 atoms): 2,260 s on 8 vCPUs (AMD EPYC 9755).", "the phases, bands and saddle relaxed again in r²SCAN, in our DFT code, with steps from PET-MAD (96 atoms): 9,495 s on 8 vCPUs (AMD EPYC 9755).", "tighter r²SCAN relaxations of the phases in our DFT code (96 atoms): 496 s on 8 vCPUs (AMD EPYC 9755).", "r²SCAN single points in our DFT code, with a search for lower electronic states (96 atoms): 1,104 s on 8 vCPUs (AMD EPYC 9755).", "the phases, bands and saddle relaxed again in PBEsol, in our DFT code, with steps from PET-MAD (96 atoms): 5,652 s on 8 vCPUs (AMD EPYC 9755).", "tighter PBEsol relaxations of the phases in our DFT code (96 atoms): 381 s on 8 vCPUs (AMD EPYC 9755).", "PBEsol single points in our DFT code, with a search for lower electronic states (96 atoms): 351 s on 8 vCPUs (AMD EPYC 9755).", "the phases, bands and saddle relaxed again in LDA, in our DFT code, with steps from PET-MAD (96 atoms): 8,168 s on 8 vCPUs (AMD EPYC 9755).", "tighter LDA relaxations of the phases in our DFT code (96 atoms): 276 s on 8 vCPUs (AMD EPYC 9755).", "LDA single points in our DFT code, with a search for lower electronic states (96 atoms): 242 s on 8 vCPUs (AMD EPYC 9755).", "HSE06 single points in our DFT code, with a search for lower electronic states, 2 runs (96 atoms): 91 to 103 s each on one H100.", "r²SCAN+rVV10 single points in our DFT code, with a search for lower electronic states and Berry phases (96 atoms): 4,600 s on 8 vCPUs (AMD EPYC 9755).", "r²SCAN single points in our DFT code, with a search for lower electronic states and Berry phases (96 atoms): 4,033 s on 8 vCPUs (AMD EPYC 9755).", "PBEsol single points in our DFT code, with a search for lower electronic states and Berry phases (96 atoms): 1,236 s on 8 vCPUs (AMD EPYC 9755).", "LDA single points in our DFT code, with a search for lower electronic states and Berry phases (96 atoms): 1,122 s on 8 vCPUs (AMD EPYC 9755).", "r²SCAN+rVV10 single points in our DFT code, with a search for lower electronic states, 3 runs (96 atoms): 243 to 481 s each on 8 vCPUs (AMD EPYC 9755)."]}